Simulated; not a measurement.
{"material": "amorphous C₇₃H₂₇ at 2.521 g/cm³", "nominal_atomic_percent": {"C": 73.0, "H": 27.0}, "how_its_cells_were_made": "Learned potentials (NEPs) cooled 6 melts of about 126 atoms (starting temperature 4000 K) at 35 to 560 K/ps, at the stated density. Of several coolings of each, the amorphous one of lowest energy was annealed by the learned potential PET-MAD. The amorphous ones were 5 from NEP89. VASP, in r²SCAN+rVV10 without spin, then relaxed each glass's atoms at 0 K. Springs hindered gas molecules from forming while it was hot. The density is an input. So fast a quench leaves far more dangling bonds than a real film has, and the composition may really crystallise or unmix.", "remarks": ["Some of these results are doubtful; see the notes after them."], "cell": "Number 5 of 5. One cell's values scatter about the glass's.", "atoms_in_the_cell": {"C": 92, "H": 34}, "structure": {"method": "A learned potential's quench, last relaxed in r²SCAN+rVV10 by our DFT code.", "cubic_cell_side_angstrom": 9.087, "positions_angstrom": {"C": [[4.06, 6.22, 7.54], [5.74, 7.95, 4.64], [2.11, 6.68, 2.91], [4.48, 5.18, 3.79], [7.16, 4.22, 5.56], [3.78, 4.73, 1.51], [8.19, 5.75, 0.62], [7.31, 2.99, 7.51], [2.05, 6.74, 1.43], [6.12, 3.56, 7.98], [8.67, 5.48, 2.07], [3.61, 8.96, 2.09], [7.99, 3.37, 3.65], [1.45, 4.82, 4.63], [1.47, 3.92, 1.0], [0.24, 3.12, 6.06], [8.1, 6.56, 3.09], [0.09, 5.44, 4.83], [3.38, 0.18, 8.07], [3.1, 5.88, 0.69], [1.07, 3.35, 4.72], [2.8, 4.43, 0.45], [5.99, 2.14, 2.71], [1.96, 5.2, 3.23], [4.28, 8.27, 1.12], [4.12, 4.76, 7.3], [5.99, 0.69, 0.37], [2.11, 0.08, 7.32], [5.48, 4.32, 7.06], [7.84, 4.72, 4.41], [6.99, 5.89, 3.88], [7.64, 7.82, 2.4], [0.33, 3.82, 0.02], [8.26, 3.26, 0.87], [5.1, 3.31, 9.02], [8.77, 0.05, 4.71], [5.78, 5.56, 3.0], [7.47, 0.47, 0.07], [0.0, 8.43, 7.72], [2.29, 0.33, 1.72], [0.8, 2.13, 2.46], [2.03, 8.13, 0.83], [1.5, 0.9, 3.0], [4.91, 1.83, 0.36], [7.76, 8.19, 8.41], [8.35, 0.72, 1.25], [6.54, 7.53, 1.4], [1.95, 8.21, 6.42], [5.13, 7.93, 3.43], [3.34, 4.62, 2.92], [0.41, 3.3, 3.29], [0.5, 8.92, 3.36], [1.74, 2.54, 1.37], [5.45, 6.92, 2.34], [5.82, 4.35, 5.76], [8.65, 8.82, 2.19], [3.56, 6.71, 8.67], [5.05, 3.89, 1.33], [7.26, 6.88, 0.2], [7.63, 4.6, 1.42], [4.62, 4.23, 4.93], [3.69, 3.82, 8.4], [0.87, 4.56, 2.36], [6.75, 3.22, 2.87], [3.18, 2.63, 7.68], [8.68, 7.75, 5.38], [1.19, 7.55, 3.71], [6.26, 0.08, 6.72], [5.65, 8.61, 0.91], [8.76, 2.0, 1.55], [7.01, 8.17, 7.13], [4.6, 0.91, 5.3], [2.21, 2.4, 5.03], [9.05, 5.19, 8.62], [7.91, 3.46, 6.39], [3.32, 8.11, 9.07], [2.36, 5.26, 5.71], [0.84, 0.39, 7.92], [0.01, 6.81, 4.25], [2.94, 2.88, 6.32], [4.14, 8.91, 3.31], [7.46, 7.19, 6.1], [6.48, 6.78, 5.06], [2.44, 1.54, 0.82], [3.7, 0.69, 4.31], [4.83, 2.41, 1.83], [6.27, 4.41, 2.08], [3.46, 4.3, 6.0], [2.46, 1.38, 4.16], [3.43, 1.51, 8.76], [0.59, 7.67, 6.55], [5.59, 9.06, 5.48]], "H": [[0.39, 2.09, 6.37], [3.89, 2.19, 2.33], [4.53, 1.7, 6.02], [7.77, 6.29, 6.62], [6.2, 1.17, 3.13], [4.23, 0.04, 7.42], [1.81, 7.88, 4.53], [1.85, 5.4, 6.65], [4.17, 6.13, 4.21], [0.69, 6.63, 6.82], [3.11, 6.97, 3.18], [1.13, 8.21, 0.28], [0.0, 5.49, 5.9], [7.81, 0.52, 4.53], [2.79, 6.22, 5.46], [0.86, 5.78, 8.42], [7.81, 1.11, 8.39], [4.4, 6.89, 6.76], [6.53, 6.4, 8.63], [4.67, 3.22, 4.53], [3.28, 3.56, 3.14], [0.64, 3.13, 8.33], [7.91, 2.56, 4.37], [5.72, 6.19, 5.57], [6.04, 0.96, 7.3], [7.92, 2.31, 8.02], [0.27, 0.71, 5.34], [7.1, 8.34, 3.21], [7.42, 2.89, 0.34], [0.72, 1.15, 8.67], [0.86, 3.68, 6.75], [1.1, 6.35, 1.13], [8.45, 5.14, 7.71], [2.8, 7.75, 5.96]]}}, "density": {"method": "It's an input.", "g_per_cm3": 2.52}, "pressure": {"method": "The static pressure at that density, in r²SCAN+rVV10 by our DFT code.", "known_error": "It was within 1.5 GPa of VASP's in 19 films. It depends on the quench, and isn't a prediction of a deposited film's stress.", "caution": "Some of these results are doubtful; see the notes after them.", "gpa": 15.3, "notes_on_the_results": {"caution": ["At this density the quenched network is strongly compressed, so the values below aren't those of a film that is free of stress."]}}, "thermal_conductivity": {"method": "Calculated by the harmonic theory of Allen and Feldman, in r²SCAN+rVV10 without spin, by our plane-wave PAW DFT code. That relaxed the cell's atoms again at its volume, to 0.003 eV/Å, and found its force constants by perturbation theory, at 500 eV and the k-point (¼, ¼, ¼). They were interpolated to 4×4×4 wavevectors. The long-ranged forces of the Born charges are left out in this cell, where the filled and empty levels at that k-point, which may be a defect's, lie within 0.5 eV, and the levels there are smeared by 0.05 eV. A mode's diffusivity sums its couplings to the others by the heat flux, and we gave that sum's delta function a Gaussian's standard deviation of 2.8 meV, which is four spacings of the lower half of the modes. The modes have Bose–Einstein statistics, and the structure is frozen at every temperature. Anharmonicity, the long free paths of sound waves, any electrons' heat and a film's interfaces are left out.", "known_error": "It failed its check, and can read far too low. For 17 films of silicon nitride, silicon and carbon at room temperature, it gave a median 0.7 of the measured value, and 0.4 to 1.0 for eight in ten. It told them apart no better than one constant does. Hydrogenated silicon came out at a third of the measured value, and a bulk diamond-like carbon at under a tenth. Three carbon films read 0.8 to 1.5 at room temperature, and 0.4 to 0.9 at 100 K.", "cautions": ["Some of these results are doubtful; see the notes after them."], "at_300_k_w_per_m_k": 1.5, "along_x_y_and_z_at_300_k_w_per_m_k": [1.65, 1.37, 1.48], "by_temperature_w_per_m_k": {"100 K": 0.373, "150 K": 0.679, "200 K": 0.983, "250 K": 1.26, "300 K": 1.5, "400 K": 1.87, "500 K": 2.11, "600 K": 2.28}, "notes_on_the_results": {"cautions": ["In this cell, halving or doubling the Gaussian changes the value at 100 K by 31%."]}}, "notes_on_the_results": {"remarks": ["1 of the 6 melts ended with crystallites or stacked layers, and is left out."]}, "run_times": ["r²SCAN+rVV10 relaxation, perturbation theory and Allen–Feldman sums in our DFT code (126 atoms): 420 s on 16 vCPUs (AMD EPYC)."]}